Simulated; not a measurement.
{"formula": "CsAsS", "space_group": "C2/m", "property": "spin–orbit splittings at the band edges", "method": {"name": "r²SCAN with spin–orbit coupling", "program": "dft", "known_error": "In our tests on 11 semiconductors with no atom heavier than tellurium, r²SCAN's split-off energies were typically 5% under the measured ones (in Carrier and Wei, arXiv:cond-mat/0403409), while its gaps are usually too narrow, and its spin splittings have had only one test against measurement (Sakano et al., arXiv:1205.3005)."}, "notes": ["The bands, and so the gap, were made self-consistent with spin–orbit coupling, with no atom moved.", "The crystal has an inversion, which with time reversal keeps every level twofold, so no band's spins are split.", "Coordinates of k are in the reciprocal axes of the conventional cell."], "caution": "The crystal's structure or ground state is in some doubt; see the notes after the results.", "values": {"r²SCAN_gap_without_the_coupling_eV": 0.71, "r²SCAN_gap_with_the_coupling_eV": 0.7, "valence_top_at": "zone-boundary point k = (1, 0, −0.5)", "conduction_bottom_at": "zone-boundary point k = (1, 0, 0)", "valence_spin_splitting_meV": 0, "valence_spin_splitting_coefficient_α_eV_Å": 0, "conduction_spin_splitting_meV": 0, "conduction_spin_splitting_coefficient_α_eV_Å": 0}, "structure": {"cell": {"a": 12.781, "b": 3.975, "c": 7.939, "beta": 105.29}, "sites": [["Cs", "4i", 0.0851, 0, 0.3101], ["As", "4i", 0.3174, 0, 0.0361], ["S", "4i", 0.3601, 0, 0.3206]], "relaxed_in": "r²SCAN+rVV10", "starting_structure": "a calculated one from the Alexandria database"}, "ground_state": {"method": "r²SCAN+rVV10", "program": "dft", "energy_above_hull_meV_per_atom": 50, "magnetic_order": "none"}, "notes_on_the_results": {"notes": ["Without the coupling, neither edge is a threefold level that lies clear of the other bands, so no split-off energy is given.", "The remaining notes are on the crystal's structure and ground state.", "At its size, the gap in r²SCAN+rVV10 is typically 20 to 40% too narrow, by our tests, and can be under half the real one."]}, "run_times": {"this_property": ["r²SCAN single point, 2 runs (6 atoms): 6 s (60 k-points) and 11 s (225 k-points) on 4 vCPUs (Intel Xeon).", "r²SCAN single point with band energies (6 atoms, 120 k-points, bands at 199 k-points): 7 s on 16 vCPUs (Intel Xeon).", "r²SCAN single point with band energies (6 atoms, 120 k-points, bands at 28 k-points): 12 s on 4 vCPUs (Intel Xeon).", "r²SCAN+SOC single point with band energies (6 atoms, 96 k-points, with a search for the band edges over many further k-points): 10 s on 16 vCPUs (Intel Xeon).", "Together these used 6.5 vCPU-minutes."]}}